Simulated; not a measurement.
{"material": "amorphous Hf₉₃Pb₇ oxide", "nominal_atomic_percent": {"Hf": 31.74, "O": 65.87, "Pb": 2.39}, "how_its_cells_were_made": "The learned potential PET-MAD-S 1.6 cooled 6 melts of about 100 atoms (starting temperature 4300 to 4500 K) at 96 to 99 K/ps, with its pressure corrected to DFT's, to 45% of their starting temperature, and then to 300 K in a few ps. VASP, in r²SCAN+rVV10 without spin, then relaxed each glass's atoms and volume at 0 K. Springs kept the hot anions from pairing. So fast a quench leaves more disorder than a real glass has, and the composition may really crystallise or unmix.", "cell": "Number 5 of 6. One cell's values scatter about the glass's.", "atoms_in_the_cell": {"Hf": 31, "O": 65, "Pb": 3}, "structure": {"method": "A learned potential's quench, last relaxed in r²SCAN+rVV10 by our DFT code.", "cubic_cell_side_angstrom": 10.802, "positions_angstrom": {"Hf": [[1.93, 2.59, 7.86], [0.13, 5.71, 9.31], [0.66, 4.27, 3.1], [0.34, 2.56, 10.58], [5.67, 2.39, 1.67], [0.36, 10.11, 2.67], [7.79, 3.9, 10.33], [7.9, 6.59, 7.42], [8.05, 3.88, 3.56], [4.23, 9.68, 3.03], [6.22, 7.01, 1.72], [8.42, 8.94, 10.23], [9.02, 1.0, 8.65], [9.18, 6.86, 3.74], [6.35, 1.29, 4.82], [4.35, 3.6, 4.99], [0.12, 5.33, 6.13], [6.01, 6.55, 4.89], [0.9, 7.27, 1.6], [2.39, 0.67, 4.96], [7.42, 9.72, 2.62], [2.53, 1.81, 1.87], [8.93, 1.41, 1.74], [5.52, 6.48, 9.56], [3.22, 8.99, 7.2], [0.83, 8.96, 9.65], [6.73, 9.52, 7.35], [10.39, 9.19, 6.28], [5.63, 3.24, 8.2], [3.41, 5.75, 7.25], [2.97, 6.7, 3.92]], "O": [[5.86, 10.23, 4.01], [0.87, 9.22, 0.83], [7.87, 7.97, 1.19], [5.67, 9.12, 1.68], [4.03, 7.39, 8.34], [2.3, 8.27, 2.83], [0.61, 10.17, 4.77], [1.79, 2.56, 3.78], [6.02, 3.22, 3.66], [3.92, 2.21, 8.51], [3.39, 9.77, 5.18], [9.78, 2.99, 2.82], [8.28, 10.43, 0.84], [7.62, 2.58, 8.56], [7.21, 5.76, 3.13], [9.9, 7.56, 9.75], [1.41, 3.99, 9.42], [9.27, 10.75, 3.23], [3.22, 7.25, 5.88], [9.77, 4.83, 4.44], [7.66, 3.28, 1.56], [6.97, 7.83, 9.07], [1.4, 6.89, 10.45], [9.79, 4.42, 10.33], [9.65, 5.68, 7.72], [5.9, 2.88, 10.48], [1.03, 8.71, 7.47], [1.42, 5.92, 7.63], [4.19, 1.56, 4.58], [6.78, 5.59, 0.28], [0.19, 1.04, 1.5], [10.31, 5.87, 2.22], [9.71, 0.21, 6.92], [7.82, 5.88, 5.57], [4.85, 7.66, 3.5], [0.41, 3.44, 6.63], [7.61, 8.13, 3.89], [7.53, 10.4, 9.01], [4.64, 6.92, 0.46], [8.67, 8.48, 7.16], [10.32, 7.32, 5.33], [2.22, 1.58, 10.7], [6.21, 7.71, 6.5], [3.03, 3.8, 6.54], [3.93, 3.29, 1.94], [7.18, 0.19, 6.21], [6.97, 5.11, 8.61], [1.27, 3.52, 1.34], [5.68, 2.65, 6.3], [4.44, 4.88, 8.83], [8.07, 2.48, 4.96], [2.09, 5.75, 2.28], [0.16, 1.8, 8.74], [9.11, 1.99, 10.59], [1.57, 5.36, 4.69], [2.59, 9.7, 9.11], [2.34, 0.03, 2.9], [10.03, 10.15, 9.57], [2.03, 0.87, 6.85], [4.41, 5.31, 3.9], [10.28, 8.29, 2.78], [4.84, 10.02, 7.65], [5.18, 5.19, 6.24], [7.06, 1.08, 2.67], [4.43, 0.76, 1.76]], "Pb": [[3.13, 4.79, 0.33], [10.16, 1.75, 5.28], [4.2, 0.32, 9.83]]}}, "density": {"method": "The volume that VASP's r²SCAN+rVV10 gave after the learned potential's quench.", "known_error": "It was 4% from the measured density (root mean square) in 45 oxide glasses and dense films.", "g_per_cm3": 9.48}, "thermal_conductivity": {"method": "Calculated by the harmonic theory of Allen and Feldman, in r²SCAN+rVV10 without spin, by our plane-wave PAW DFT code. That relaxed the cell's atoms again at its volume, to 0.003 eV/Å, and found its force constants by perturbation theory, at 500 eV and Γ. They were interpolated to 4×4×4 wavevectors, with the long-ranged forces of the Born charges. A mode's diffusivity sums its couplings to the others by the heat flux, and we gave that sum's delta function a Gaussian's standard deviation of 1.1 meV, which is four spacings of the lower half of the modes. The modes have Bose–Einstein statistics, and the structure is frozen at every temperature. Anharmonicity, the long free paths of sound waves, any electrons' heat and a film's interfaces are left out.", "known_error": "It usually reads low, and it failed its check on films. For about 55 bulk oxide glasses at room temperature, it gave a median 0.8 of the measured value, and 0.65 to 1.1 for eight in ten. About a quarter of those were measured as diffusivities, which we multiplied by our own heat capacities. For 19 oxide and nitride films the median was 0.8 too, but that range was 0.5 to 1.6, and it predicted the changes between one laboratory's films no better than assuming none. In–Zn and In–Ga–Zn oxides read 0.45 to 0.75, and no oxide of Hf or Zr could be checked. Other temperatures are nearly unchecked, and the cold values can be much lower still, as Si₃N₄'s was at 100 K.", "at_300_k_w_per_m_k": 0.809, "along_x_y_and_z_at_300_k_w_per_m_k": [0.815, 0.849, 0.763], "by_temperature_w_per_m_k": {"100 K": 0.398, "150 K": 0.549, "200 K": 0.665, "250 K": 0.749, "300 K": 0.809, "400 K": 0.883, "500 K": 0.925, "600 K": 0.949}}, "dielectric_response": {"method": "Perturbation theory in r²SCAN+rVV10 by our DFT code, on a shifted 2×2×2 mesh, with the ions' part from the harmonic modes at Γ. One soft mode can dominate that part in a cell.", "known_error": "These weren't themselves checked against measurements. In 356 oxide cells both constants were a median 2% above those of a method in VASP, whose static constant erred by about 25% against measured oxides. That one was 1.6 to 1.8 times too high for five of nine films with much La or Zr, and only 0.4 to 0.6 of the four highest measured constants, those of Nb₂O₅, SrTa₂O₆, LaLuO₃ and a bismuth borate.", "electronic_dielectric_constant": 4.48, "static_dielectric_constant": 19.2, "mean_born_charges_e": {"Hf": 5.0, "O": -2.54, "Pb": 3.28}}, "run_times": ["r²SCAN+rVV10 relaxation, perturbation theory with a field and Allen–Feldman sums in our DFT code (99 atoms): 772 s on 16 vCPUs (AMD EPYC)."]}